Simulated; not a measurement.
{"formula": "Ca5MnP4", "space_group": "Cm", "property": "magnetic ordering temperature, exchange couplings and magnons", "method": {"name": "r²SCAN linear response, with a classical Monte Carlo", "program": "The DFT code and UppASD 6.0.2", "known_error": "On insulators it came within a fifth of the measured ordering temperature for 10 of 16 in our first test, but within a quarter for only 3 of 11 in a second, where it gave 0.5 to 5 times the measured one."}, "notes": ["The spins are turned slightly, with all the electrons free to relax, and the energy is mapped on E = −Σ J e·e over pairs of unit vectors, so a positive J favours parallel spins.", "The magnons are from linear spin-wave theory without anisotropy.", "The response is on a k-mesh of 36 points, with 212 empty bands and a smearing of 0.05 eV.", "The Curie–Weiss temperature is much rougher than an ordering temperature, and can have the wrong sign where couplings compete.", "A coupling's neighbours are the number of such pairs that an atom of its first site has, on average.", "With the same couplings, quantum spins S would have mean-field and Curie–Weiss temperatures (S + 1)/S times as large as these classical ones.", "For Cr, Mn, Fe and Ni, r²SCAN's couplings are about 1.1 to 1.7 times too strong (judging by Alaei et al., arXiv:2504.15764). Classical spins order too low, which partly hides that in the temperature.", "The remaining notes are on the crystal's structure and ground state.", "r²SCAN can choose the wrong magnetic order, or give one to a crystal that really has none."], "caution": "The crystal's structure or ground state is in some doubt; see the notes after the results.", "values": {"neel_temperature_K": null, "mean_field_temperature_K": 237, "curie_weiss_temperature_K": -257, "model_keeps_the_order": true, "magnon_bandwidth_meV": 26, "fastest_magnon_speed_km_per_s": 16, "slowest_magnon_speed_km_per_s": 0.61, "mean_spins_with_what_they_induce_μB": {"Mn": 4.86}, "chief_couplings": [{"pair": "Mn–Mn", "distance_Å": 4.22, "neighbours": 2, "spins": "opposed", "J_meV": -30.9}, {"pair": "Mn–Mn", "distance_Å": 8.33, "neighbours": 4, "spins": "half opposed", "J_meV": -0.7}, {"pair": "Mn–Mn", "distance_Å": 8.39, "neighbours": 4, "spins": "opposed", "J_meV": -0.22}, {"pair": "Mn–Mn", "distance_Å": 8.44, "neighbours": 2, "spins": "parallel", "J_meV": -0.49}]}, "structure": {"cell": {"a": 16.118, "b": 4.218, "c": 7.251, "beta": 92.06}, "sites": [["Ca", "2a", 0, 0, 0], ["Ca", "2a", 0.0786, 0, 0.4904], ["Ca", "2a", 0.2328, 0, 0.8477], ["Ca", "2a", 0.4344, 0, 0.6475], ["Ca", "2a", 0.8263, 0, 0.3218], ["Mn", "2a", 0.6303, 0, 0.1444], ["P", "2a", 0.2041, 0, 0.2357], ["P", "2a", 0.4816, 0, 0.2786], ["P", "2a", 0.5981, 0, 0.8017], ["P", "2a", 0.8468, 0, 0.7522]], "relaxed_in": "r²SCAN", "starting_structure": "a calculated one from the Open Quantum Materials Database"}, "ground_state": {"method": "r²SCAN", "program": "dft", "energy_above_hull_meV_per_atom": 52, "magnetic_order": "antiferromagnetic"}, "notes_on_the_results": {"notes": ["In this calculation it is an insulator.", "All of one atom's couplings add up to: Mn +61.3 meV. In such a sum each counts as positive where it favours this order. The model fades them out between 7 and 14 Å, and each sum is of the faded ones, though the chief couplings are given whole. In the model, parallel spins lie 64 meV per spin above this order, with the structure held.", "In the model this order is stable against every small turn, so no spiral, canting or other order lies lower.", "In a classical Monte Carlo (UppASD) it orders at 17 K, against 237 K in mean field. In one direction the order has next to no stiffness, so the Monte Carlo's figure depends much on the shape of the sample that was simulated, and isn't given as a value.", "The remaining notes are on the crystal's structure and ground state.", "Without a U, the gap in r²SCAN of a compound with moments on an open d shell can be several times too narrow."]}, "run_times": {"this_property": ["r²SCAN single point (20 atoms, 36 k-points, spin-polarised, light settings): 7 s on 16 vCPUs (AMD EPYC).", "r²SCAN single point with exchange couplings (20 atoms, 36 k-points, spin-polarised): 6.8 min on 32 vCPUs (Intel Xeon).", "UppASD, classical Heisenberg Monte Carlo temperature scan with the model's ground state and spin waves (2 spins and 44 couplings per cell, supercells of some thousands of spins): 37 s on 16 vCPUs (AMD EPYC).", "Together these used 3.8 vCPU-hours."]}}